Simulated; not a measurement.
{"formula": "K2CdZrSe4", "space_group": "P2/m", "property": "Bader charges", "method": {"name": "r²SCAN+rVV10, with Bader's analysis of the density", "program": "our DFT code", "known_error": "In our tests on over 100 crystals, our DFT code's and VASP's mean charges of an element differed by 0.01 e in the median, and by about 0.3 e at most, in perchlorates, where our DFT code's match a calculation with all the electrons."}, "notes": ["Sites are numbered by element in the order of the structure's list, and are given only where an element's atoms differ by 0.05 e or more.", "A Bader charge is not an oxidation state: in a salt it's usually smaller, and in an alloy it also counts how the atoms share the space.", "Our own script averages the atoms' charges, and gives any maximum of the density on a bond between two like atoms of a non-metal or metalloid to those atoms."], "caution": "The crystal's structure or ground state is in some doubt; see the notes after the results.", "values": {"mean_charges_e": {"K": 0.79, "Cd": 0.9, "Zr": 2.1, "Se": -1.14}, "charges_of_unlike_sites_e": {"Se1": -1.1, "Se2": -1.19}, "mean_basin_volumes_Å3": {"K": 21.0, "Cd": 18.1, "Zr": 13.8, "Se": 35.0}}, "structure": {"cell": {"a": 7.153, "b": 4.006, "c": 7.858, "beta": 108.21}, "sites": [["K", "1a", 0, 0, 0], ["K", "1e", 0.5, 0.5, 0], ["Cd", "1f", 0, 0.5, 0.5], ["Zr", "1g", 0.5, 0, 0.5], ["Se", "2m", 0.244, 0, 0.6941], ["Se", "2n", 0.2845, 0.5, 0.2944]], "relaxed_in": "r²SCAN+rVV10", "starting_structure": "a calculated one from the Alexandria database"}, "ground_state": {"method": "r²SCAN+rVV10", "program": "our DFT code", "energy_above_hull_meV_per_atom": 18, "magnetic_order": "none"}, "notes_on_the_results": {"notes": ["The remaining notes are on the crystal's structure and ground state.", "At its size, the gap in r²SCAN+rVV10 is typically 20 to 40% too narrow, by our tests, and can be under half the real one."]}, "run_times": {"this_property": ["Our DFT code, r²SCAN+rVV10 single point with Bader charges (8 atoms, 180 k-points): 29 s on 4 vCPUs (Intel Xeon)."]}}